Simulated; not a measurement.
{"material": "P4/nmm BiOCl(001) on Fm-3m Cu(100)", "what": "A dielectric film's permittivity, and the inverse capacitance of its ideal interface, calculated in r²SCAN+rVV10", "check_against_measurements": "The interface capacitance from this method failed its check against measurements, so it is only an ideal, abrupt interface's and shouldn't be taken for a real device's. On six measured capacitors it did worse than guessing, being about 60 m²/F too low for two of amorphous Al₂O₃, for which sapphire stood in, and from 7 too low to 9 too high for the others. The permittivities were far better than guessing, but also missed the bars that were set beforehand: the static one through a few crystals with soft modes, and the electronic one narrowly.", "cell": {"method": "Both lattices are from r²SCAN+rVV10 in VASP, and the electrode is strained to fit the film. This is the pair's smallest fit, whose faces needn't be those that would grow. The learned potential PET-MAD, with D3's dispersion, relaxed 32 placings and chose the endings and how the two lie. r²SCAN+rVV10 in our DFT code then relaxed the stack to 0.01 eV/Å, within any symmetry that it nearly had, and with the electrode's last 3 Å held where that potential left it. The DFT runs have no spin. It wasn't searched for unstable modes, and nothing tests whether the two would react.", "film": {"bulk_lattice_lengths_A": [3.893, 3.893, 7.352], "atoms": 60, "thickness_between_outer_atoms_A": 34.7, "plane_at_the_interface_before_relaxing": "2 Cl"}, "electrode": {"bulk_lattice_lengths_A": [3.569, 3.569, 3.569], "atoms": 30, "thickness_between_outer_atoms_A": 9.1, "plane_at_the_interface_before_relaxing": "5 Cu", "strain_in_the_plane": "−2.5% and −2.5%"}, "shortest_distance_across": "2.80 Å, from the electrode's Cu to the film's Cl"}, "with_frozen_ions": {"method": "r²SCAN+rVV10, with electrons and then holes drawn in by a charged sheet over the film. The ions are frozen.", "program": "our DFT code", "no_value": "The gate changed the filling of the film's own levels by more than our limit, which is 2% of the added carriers, with both electrons and holes. That says nothing of a real stack's leakage, since this functional's gaps are too narrow and the levels may belong to the film's cut faces."}, "bulk_crystal": {"method": "The dielectric response of the film's bulk crystal in r²SCAN+rVV10, along the film's normal, at 0 K and in a fixed cell", "program": "our DFT code", "known_error": "Against measurements, the electronic value was 5% too high on average (41 crystals). The static one was a median of 5% off (43), but up to 60% too high where a mode is soft, and over three times too high in rutile.", "pressure_at_this_lattice_GPa": -0.1, "static_permittivity": 11.8, "electronic_permittivity": 4.77}, "structure": {"about": "As relaxed above. The first 60 atoms are the film's.", "cell_in_the_plane_A": [[3.893, 3.893], [-3.893, 3.893]], "symbols": "Cl Bi O O Bi Cl Cl Bi O O Bi Cl Cl Bi O O Bi Cl Cl Bi O O Bi Cl Cl Bi O O Bi Cl Cl Bi O O Bi Cl Cl Bi O O Bi Cl Cl Bi O O Bi Cl Cl Bi O O Bi Cl Cl Bi O O Bi Cl Cu Cu Cu Cu Cu Cu Cu Cu Cu Cu Cu Cu Cu Cu Cu Cu Cu Cu Cu Cu Cu Cu Cu Cu Cu Cu Cu Cu Cu Cu", "positions_A": "-1.96 3.90 52.32; -0.01 1.95 50.95; -0.01 0.01 49.70; 1.94 1.95 49.70; -1.96 3.90 48.45; -0.01 1.95 47.12; -1.96 3.90 44.92; -0.01 1.95 43.59; -0.01 0.01 42.34; 1.94 1.95 42.34; -1.96 3.90 41.09; -0.01 1.95 39.75; -1.96 3.90 37.55; -0.01 1.95 36.23; -0.01 0.01 34.98; 1.94 1.95 34.98; -1.96 3.90 33.73; -0.01 1.95 32.39; -1.96 3.90 30.19; -0.01 1.95 28.87; -0.01 0.01 27.61; 1.94 1.95 27.61; -1.96 3.90 26.37; -0.01 1.95 25.02; -1.96 3.90 22.82; -0.01 1.95 21.52; -0.01 0.01 20.25; 1.94 1.95 20.25; -1.96 3.90 19.02; -0.01 1.95 17.63; 1.94 3.90 52.32; -0.01 5.85 50.95; -0.01 3.90 49.70; -1.96 1.95 49.70; 1.94 3.90 48.45; -0.01 5.85 47.12; 1.94 3.90 44.92; -0.01 5.85 43.59; -0.01 3.90 42.34; -1.96 1.95 42.34; 1.94 3.90 41.09; -0.01 5.85 39.75; 1.94 3.90 37.55; -0.01 5.85 36.23; -0.01 3.90 34.98; -1.96 1.95 34.98; 1.94 3.90 33.73; -0.01 5.85 32.39; 1.94 3.90 30.19; -0.01 5.85 28.87; -0.01 3.90 27.61; -1.96 1.95 27.61; 1.94 3.90 26.37; -0.01 5.85 25.02; 1.94 3.90 22.82; -0.01 5.85 21.52; -0.01 3.90 20.25; -1.96 1.95 20.25; 1.94 3.90 19.02; -0.01 5.85 17.63; 1.16 1.56 6.00; 0.38 3.12 7.78; 1.16 1.56 9.62; 0.38 3.12 11.47; 1.16 1.57 13.30; 0.38 3.13 15.12; -0.40 4.68 6.00; -1.18 6.24 7.78; -0.40 4.68 9.62; -1.18 6.24 11.47; -0.40 4.68 13.30; -1.18 6.24 15.12; 0.38 7.01 6.00; -0.40 0.79 7.78; 0.38 7.01 9.62; -0.40 0.78 11.47; 0.37 7.01 13.30; -0.40 0.78 15.12; -1.18 2.34 6.00; -1.96 3.90 7.78; -1.18 2.34 9.62; -1.96 3.90 11.46; -1.18 2.34 13.30; -1.96 3.90 15.05; 1.94 3.90 6.00; 1.16 5.46 7.78; 1.94 3.90 9.62; 1.16 5.46 11.47; 1.94 3.90 13.33; 1.16 5.46 15.12"}, "run_times": ["structure search with the learned potential PET-MAD and D3 (90 atoms): 231 s on 16 vCPUs (AMD EPYC).", "r²SCAN+rVV10 relaxation of the stack in our DFT code (90 atoms): 217 s on 16 vCPUs (AMD EPYC).", "r²SCAN+rVV10 gating of the stack with frozen ions in our DFT code, 2 runs (90 atoms): 280 to 289 s each on 16 vCPUs (AMD EPYC).", "r²SCAN+rVV10 dielectric response of the bulk crystal in our DFT code (6 atoms): 39 s on 16 vCPUs (AMD EPYC)."]}